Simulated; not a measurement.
{"material": "amorphous Hf₅₉Si₄₁ oxynitride with 33% N", "family": "amorphous high-κ oxides", "design": {"base": "Hf", "second": "Si", "second_percent": 41, "third": null, "third_percent": 0, "fourth": null, "fourth_percent": 0, "nitrogen": 33}, "nominal_atomic_percent": {"Hf": 21.72, "N": 20.85, "O": 42.34, "Si": 15.09}, "method": "One cell of this glass, which learned potentials quenched from the melt and DFT then relaxed. One cell's values scatter about the glass's. Springs kept the hot anions from pairing. So fast a quench leaves more disorder than a real glass has, and the composition may really crystallise or unmix. VASP then calculated the cells in r²SCAN+rVV10 at one k-point, without spin. A cell counts as relaxed if no force is over 0.15 eV/Å. A learned potential proposes how the ions follow a strain or a field, and directions in which it slides are pinned. That can leave one cell's modulus a fifth too high. The moduli are Voigt's averages, an upper bound. Neighbours are counted within 1.32 times the cation's usual distance to its three nearest anions, and their means are over the cations. The mean bond length averages each kind of bond's median. The formation energy is from the elements' crystals and molecules, whose runs had their own cutoff and k-meshes, with no correction. The electrons' responses are plain r²SCAN's. The spectrum is of independent electrons on a finer mesh, with the empty bands raised by HSE06's shift. Tauc's line is fitted where α is 30,000 to 200,000 per cm, and no gap is given where it ends well below the cells' lowest transitions. The index is at 633 nm, from ε∞ in a finite field, with that spectrum's dispersion.", "check_against_measurements": {"summary": "Against measurements on dense films and bulk glasses of oxides and oxynitrides, this method's mean error, and its root-mean-square error in a change, were: density 1% low and 5% (45 cases); Young's modulus 18% low and 21% (29 cases); index 1% high and 3% (34 cases); dielectric constant κ 3% low and 37% (76 cases); Tauc gap 13% low and 23% (31 cases, and 1 with no value). Over amorphous materials of all sorts, they were 1% high and 2% for 50 bond lengths, and 1% high and 13% for 53 coordination numbers. No formation energy or thermal conductivity was compared.", "properties": {"density": {"bar": "met", "least_change_taken_as_resolved": "12%"}, "Young's modulus": {"bar": "missed, with an error in a change of 21% (23% among films), against a bar of 11% and 64% for predicting no change", "least_change_taken_as_resolved": "26%"}, "refractive index": {"bar": "missed, with an error in a change of 4.1% among films, against a bar of 3.5% and 19% for predicting no change", "least_change_taken_as_resolved": "7%"}, "dielectric constant κ": {"bar": "missed, with an error in a change of 37% (45% among films), against a bar of 15% and 90% for predicting no change", "least_change_taken_as_resolved": "57%"}, "Tauc gap": {"bar": "missed, with an error in a change of 23%, against a bar of 9% and 39% for predicting no change", "least_change_taken_as_resolved": "26%"}, "mean bond length": {"bar": "missed, with an error in a change of 2.7% among films, against a bar of 2% and 22% for predicting no change", "least_change_taken_as_resolved": "4%"}, "mean coordination number": {"bar": "missed, with an error in a change of 13% (15% among films), against a bar of 10% and 69% for predicting no change", "least_change_taken_as_resolved": "17%"}}}, "atoms_in_the_cell": {"Hf": 23, "N": 22, "O": 43, "Si": 15}, "density_g_per_cm3": 7.082, "youngs_modulus_gpa": 135.51, "mean_coordination": 5.132, "mean_bond_length_angstrom": 1.999, "formation_energy_ev_per_atom": -2.677, "static_dielectric_constant": 15.051, "refractive_index": 2.103, "tauc_gap_ev": 3.491, "bulk_modulus_gpa": 95.814, "shear_modulus_gpa": 53.592, "electronic_dielectric_constant": 4.241, "hse06_gap_between_levels_at_gamma_ev": 3.868, "failures": [], "structure_from_the_learned_potential": {"cubic_cell_side_angstrom": 11.008, "positions_angstrom": {"Hf": [[5.63, 9.775, 3.883], [10.162, 2.145, 9.921], [6.269, 6.899, 5.53], [3.252, 7.138, 10.085], [4.832, 4.008, 5.087], [1.531, 5.297, 0.939], [7.974, 7.019, 8.307], [9.542, 7.08, 0.579], [1.0, 0.877, 2.536], [0.189, 6.353, 3.521], [10.166, 6.023, 6.442], [2.703, 6.308, 6.581], [3.305, 7.145, 3.461], [1.73, 4.189, 8.692], [7.672, 3.051, 7.903], [3.741, 9.139, 6.972], [2.994, 1.231, 7.879], [6.426, 2.574, 10.729], [1.003, 9.289, 5.614], [1.279, 3.144, 5.354], [10.413, 9.239, 8.496], [6.919, 10.534, 8.484], [6.311, 6.272, 0.691]], "N": [[4.311, 5.995, 5.032], [8.421, 6.048, 10.19], [8.619, 10.628, 0.583], [7.817, 5.981, 2.307], [0.222, 10.25, 1.485], [9.653, 8.058, 2.639], [1.99, 5.644, 2.858], [10.278, 8.567, 10.487], [2.661, 10.969, 6.222], [8.872, 4.8, 7.796], [3.222, 2.605, 5.248], [3.219, 7.516, 8.102], [10.934, 4.098, 9.822], [7.376, 8.138, 1.044], [4.598, 6.216, 1.817], [0.221, 2.378, 3.784], [2.648, 8.09, 5.423], [7.384, 0.406, 6.612], [8.438, 3.234, 9.95], [5.3, 9.442, 8.38], [3.739, 4.699, 7.587], [5.109, 0.571, 4.831]], "O": [[9.309, 1.91, 5.508], [0.963, 5.645, 7.549], [10.06, 1.821, 0.894], [2.653, 0.502, 3.528], [10.011, 10.45, 6.729], [6.084, 10.324, 10.634], [8.225, 9.054, 8.608], [0.831, 5.078, 5.224], [6.036, 3.903, 8.892], [10.898, 7.586, 5.371], [1.942, 1.579, 0.949], [4.037, 8.789, 10.868], [8.558, 3.402, 3.418], [7.032, 8.125, 3.913], [1.144, 9.199, 7.613], [1.318, 2.576, 7.34], [6.839, 5.072, 4.664], [2.576, 2.479, 9.635], [1.676, 7.119, 0.311], [8.158, 7.039, 6.293], [9.052, 0.908, 3.069], [4.894, 1.211, 7.431], [5.169, 6.164, 9.849], [3.228, 3.758, 1.081], [2.641, 5.161, 10.14], [9.985, 7.316, 8.013], [5.37, 8.722, 5.746], [3.365, 10.857, 9.303], [10.61, 0.025, 9.792], [6.891, 1.425, 9.145], [9.328, 1.69, 7.971], [5.852, 4.24, 0.791], [6.127, 6.166, 7.513], [4.85, 3.703, 3.167], [9.451, 5.518, 4.461], [6.327, 2.853, 6.13], [4.619, 1.784, 0.099], [1.192, 8.121, 3.086], [10.641, 5.665, 1.565], [7.358, 1.882, 1.265], [4.187, 8.895, 3.052], [0.149, 10.264, 4.001], [6.565, 10.381, 2.259]], "Si": [[3.404, 0.894, 4.907], [10.232, 10.111, 0.145], [9.273, 4.679, 9.515], [3.124, 2.321, 0.184], [4.591, 9.895, 9.862], [7.974, 7.673, 2.657], [5.118, 5.201, 8.446], [4.545, 4.5, 1.817], [7.116, 9.838, 0.856], [5.943, 1.22, 6.155], [9.072, 0.74, 6.619], [9.551, 2.209, 3.922], [10.976, 9.18, 2.759], [8.134, 4.948, 3.657], [8.713, 1.08, 1.486]]}}, "structure_relaxed_by_dft": {"cubic_cell_side_angstrom": 10.9, "positions_angstrom": {"Hf": [[5.621, 9.697, 3.822], [10.059, 2.109, 9.906], [6.198, 6.926, 5.521], [3.004, 7.029, 10.08], [4.764, 4.04, 5.142], [1.377, 4.893, 1.021], [7.857, 7.135, 8.326], [9.86, 6.899, 0.496], [0.938, 0.924, 2.369], [0.204, 6.23, 3.533], [9.995, 5.99, 6.448], [2.581, 6.262, 6.508], [3.297, 7.094, 3.405], [1.716, 4.128, 8.631], [7.576, 3.018, 7.851], [3.638, 9.08, 7.033], [3.056, 1.314, 7.59], [6.354, 2.522, 10.67], [1.013, 9.27, 5.545], [1.187, 3.04, 5.32], [10.352, 9.227, 8.368], [6.697, 10.485, 8.216], [6.281, 6.211, 0.68]], "N": [[4.275, 6.017, 5.039], [8.402, 6.036, 10.131], [8.516, 10.554, 0.58], [7.706, 5.899, 2.307], [0.288, 10.104, 1.383], [9.654, 7.907, 2.512], [1.996, 5.526, 2.812], [10.078, 8.539, 10.296], [2.645, 10.872, 6.007], [8.79, 4.728, 7.754], [3.188, 2.544, 5.4], [3.08, 7.377, 8.133], [10.831, 4.054, 9.845], [7.205, 8.081, 1.037], [4.515, 6.16, 1.791], [0.251, 2.498, 3.566], [2.646, 8.027, 5.427], [7.46, 0.475, 6.365], [8.329, 3.193, 9.916], [5.304, 9.04, 8.39], [3.678, 4.623, 7.493], [5.115, 0.684, 4.589]], "O": [[9.572, 2.028, 5.506], [0.88, 5.558, 7.544], [9.97, 1.765, 1.007], [2.65, 0.739, 3.318], [10.086, 10.422, 6.569], [5.957, 10.206, 10.501], [8.183, 9.187, 8.369], [0.876, 4.986, 5.219], [5.934, 3.858, 8.858], [10.829, 7.513, 5.339], [1.752, 1.632, 0.688], [3.742, 8.74, 10.802], [8.383, 3.35, 3.473], [7.055, 8.076, 3.869], [1.25, 9.19, 7.552], [1.259, 2.508, 7.316], [6.737, 5.068, 4.694], [2.77, 2.447, 9.419], [1.072, 6.753, 0.208], [8.066, 7.048, 6.324], [8.953, 0.88, 3.16], [5.033, 0.863, 7.226], [4.998, 6.124, 9.804], [3.205, 3.598, 1.116], [2.577, 5.042, 10.164], [9.879, 7.304, 7.983], [5.332, 8.764, 5.725], [3.405, 10.647, 8.923], [10.55, 0.071, 9.684], [6.822, 1.381, 9.054], [9.259, 1.676, 7.939], [5.767, 4.172, 0.82], [6.057, 6.128, 7.486], [4.718, 3.688, 3.23], [9.337, 5.462, 4.487], [6.251, 2.857, 6.108], [4.583, 1.606, 0.158], [1.272, 8.006, 3.035], [10.457, 5.303, 1.785], [7.276, 1.922, 1.353], [4.152, 8.854, 3.001], [0.223, 10.197, 3.876], [6.526, 10.376, 2.218]], "Si": [[3.41, 0.941, 4.731], [10.107, 10.032, 0.11], [9.163, 4.63, 9.464], [3.127, 2.233, 0.118], [4.513, 9.677, 9.758], [7.937, 7.586, 2.554], [5.028, 5.176, 8.404], [4.468, 4.45, 1.843], [7.009, 9.757, 0.819], [5.999, 1.217, 5.915], [9.124, 0.808, 6.53], [9.507, 2.254, 3.867], [0.057, 9.064, 2.67], [8.012, 4.918, 3.67], [8.579, 1.045, 1.57]]}}, "run_times": ["melt and quench on the learned potential PET-MAD-S 1.6 (with VASP's single points, to correct its pressure), 6 runs (98 to 103 atoms): 6,558 to 11,355 s each on 4 vCPUs (AMD EPYC).", "r²SCAN+rVV10 relaxation in VASP, 6 runs (98 to 103 atoms): 319 to 749 s each on 16 vCPUs (AMD EPYC, Intel Xeon).", "r²SCAN response to a field in VASP, 4 runs (98 to 103 atoms): 1,096 to 2,413 s each on 16 vCPUs (AMD EPYC, Intel Xeon).", "r²SCAN+rVV10 force constants in VASP, 4 runs (98 to 103 atoms): 512 to 912 s each on 16 vCPUs (AMD EPYC, Intel Xeon).", "r²SCAN+rVV10 elastic constants in VASP, 6 runs (98 to 103 atoms): 798 to 2,750 s each on 16 vCPUs (AMD EPYC, Intel Xeon).", "HSE06 levels in VASP, 4 runs (98 to 103 atoms): 145 to 248 s each on 16 vCPUs (AMD EPYC, Intel Xeon).", "r²SCAN optical spectrum in VASP, 4 runs (98 to 103 atoms): 385 to 716 s each on 16 vCPUs (AMD EPYC, Intel Xeon)."]}